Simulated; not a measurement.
{"formula": "Be2SiO4", "space_group": "R-3", "property": "the elastic constants, and the bulk, shear and Young's moduli, in a hybrid", "method": {"name": "small strains in a hybrid, starting from the crystal as relaxed in PBE0", "program": "dft", "run_in": "PBE0", "as_run": ["The DFT code strained the relaxed crystal in PBE0. Its stresses are corrected for a coarse k-mesh by runs of r²SCAN."], "in_general": "The crystal is strained slightly along each independent direction, in the hybrid that relaxed it and its own magnetic order. Each cell's atoms are relaxed on a coarse k-mesh, and r²SCAN's change of stress on a fine one corrects for that, except in a magnetic or correlated insulator, or where a strain nearly closes r²SCAN's gap. The moduli are Hill's means at 0 K. The DFT code relaxes the crystal and each strained cell's atoms, and gives the stresses. Our own scripts combine them and fit the constants."}, "notes": ["The DFT code strained the relaxed crystal in PBE0. Its stresses are corrected for a coarse k-mesh by runs of r²SCAN."], "structure": {"cell": {"a": 12.456, "c": 8.234}, "sites": [["Be", "18f", 0.0155, 0.2099, 0.4156], ["Be", "18f", 0.0172, 0.2116, 0.0844], ["Si", "18f", 0.0158, 0.2115, 0.75], ["O", "18f", 0, 0.6671, 0.5834], ["O", "18f", 0.0865, 0.2087, 0.5847], ["O", "18f", 0.0878, 0.2092, 0.2497], ["O", "18f", 0.0875, 0.2098, 0.9152]], "relaxed_in": "PBE0", "starting_structure": "a measured one from the Crystallography Open Database"}, "values": {"bulk_modulus_in_GPa": 191, "shear_modulus_in_GPa": 104, "Young's_modulus_in_GPa": 264}, "notes_on_the_results": {"notes": ["Elastic constants in GPa (atoms relaxed under strains of about 1%, x along a and y in the plane of a and b): C₁₁ = 334, C₁₂ = 140, C₁₃ = 91.5, C₃₃ = 403, C₄₄ = 92.0, C₁₄ = 0.3, C₁₅ = 0.0.", "A polycrystal, by Hill's mean: bulk modulus 191 GPa, shear modulus 104 GPa, Young's modulus 264 GPa, Poisson's ratio 0.27.", "Held at PBE0's lattice and not its own, and with its atoms relaxed, r²SCAN gives a bulk modulus of 192 GPa and a shear modulus of 104 GPa."]}, "run_times": {"this_calculation": ["r²SCAN relaxation in a fixed cell for the elastic constants, 5 runs (42 atoms, 4×4×4 k-mesh, 4 steps): 31 to 81 s each on 16 vCPUs, summing to 3.6 min.", "PBE0 relaxation in a fixed cell for the elastic constants, 4 runs (42 atoms, 2×2×2 k-mesh, 3 steps): 13 to 27 s each on 16 vCPUs, summing to 68 s.", "r²SCAN single point for the elastic constants, 4 runs (42 atoms, 2×2×2 k-mesh): 8 s each on 4 vCPUs (AMD EPYC), summing to 32 s.", "r²SCAN single point for the elastic constants, 4 runs (42 atoms, 4×4×4 k-mesh): 9 to 11 s each on 16 vCPUs (AMD EPYC), summing to 39 s.", "Together these used 89 vCPU-minutes."]}}